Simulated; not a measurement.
{"formula": "CaNi3Cu2", "space_group": "P6/mmm", "property": "magnetic ground state among collinear orders", "method": {"name": "r²SCAN", "program": "dft", "known_error": "On metals of V to Ni other than oxides and halides in our tests, it told rightly whether a magnet has a net moment or is an antiferromagnet in 82 of 96, made strong magnets' net moments 14% too large on average, and gave moments to 13 of 22 that have no magnetic order. Its competing phases and elements may have used any of our builds. Put on one zero, their energies agreed within 0.13 meV per atom in nine of ten, but about one magnetic run in fifty ended in another state."}, "notes": ["The moments are spins alone, and a site's is that within a sphere whose radius is about 0.4 of its atom's shortest bond.", "Moments that are too large can reverse the polarisation's sign, as they do in iron.", "In our tests r²SCAN made most magnetic metals' net moments too large, a few by over half. A weak moment can be several times too large, and even a large one may not be real."], "caution": "Some of these results are doubtful; see the notes after them.", "structure": {"cell": {"a": 4.916, "c": 3.945}, "sites": [["Ca", "1a", 0, 0, 0], ["Ni", "3g", 0.5, 0, 0.5], ["Cu", "2c", "1/3", "2/3", 0]], "relaxed_in": "r²SCAN", "starting_structure": "a calculated one from the Open Quantum Materials Database"}, "values": {"magnetic_order": "ferromagnetic", "kind_of_order_is_decided_in_this_method": false, "net_moment_μB_per_formula_unit": 0.6, "magnetisation_T": 0.084, "site_moments_μB": {"Ni": 0.23}, "spin_polarisation_at_fermi_level_percent": -42, "list_of_orders": [{"order": "parallel spins", "energy_meV_per_magnetic_atom": 0}, {"order": "no moments", "energy_meV_per_magnetic_atom": 2.3}]}, "ground_state": {"method": "r²SCAN", "program": "dft", "energy_above_hull_meV_per_atom": 11}, "notes_on_the_results": {"notes": ["By their coarse meshes of k-points, the list's energies can be several meV off.", "The polarisation is averaged over about 0.1 eV, and is negative since it favours the minority spin.", "The magnetic order is undecided, since the lowest states are too close to rank with confidence. One of them has no moments, and the values are for another. DFT often gives a metal weak moments that the real one lacks, so this one's may not be real.", "This is the lowest state found from seven collinear starts. The list's distances and energies, per Ni, are from rougher runs with fewer k-points, on the structure relaxed from parallel spins. With the two compared states relaxed and with the full k-points, the best other state lies 0.2 meV per Ni higher."]}}